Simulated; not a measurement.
{"material": "amorphous Co₉₁Ta₅Zr₄", "nominal_atomic_percent": {"Co": 91, "Ta": 5, "Zr": 4}, "how_its_cells_were_made": "The learned potential PET-OMat-S 1.0 cooled 4 melts of about 100 atoms (starting temperature 1700 to 1800 K) at 13 to 39 K/ps, with its pressure corrected to DFT's, to 45% of their starting temperature, and then to 300 K in a few ps. VASP, in r²SCAN at one k-point, with collinear spin from a ferromagnetic start, then relaxed each glass's atoms and volume at 0 K. So fast a quench leaves more disorder than a real glass has, and the composition may really crystallise or unmix.", "cell": "Number 2 of 4. One cell's values scatter about the glass's.", "atoms_in_the_cell": {"Co": 91, "Ta": 5, "Zr": 4}, "structure": {"method": "A learned potential's quench, relaxed in r²SCAN by VASP.", "cubic_cell_side_angstrom": 10.528, "positions_angstrom": {"Co": [[7.19, 9.26, 8.98], [10.5, 8.44, 0.1], [10.06, 6.25, 1.47], [10.1, 1.93, 1.48], [7.07, 1.31, 2.11], [6.66, 3.73, 2.36], [4.11, 6.68, 5.63], [9.01, 3.95, 1.32], [1.93, 6.1, 7.01], [6.21, 6.09, 8.31], [4.7, 4.92, 9.71], [10.33, 6.85, 3.73], [0.53, 1.6, 3.56], [8.02, 7.29, 3.07], [7.33, 0.38, 4.52], [9.22, 0.3, 2.97], [0.94, 3.07, 5.26], [8.05, 7.68, 7.12], [4.07, 4.86, 7.24], [5.82, 7.78, 2.13], [1.94, 1.53, 1.04], [1.69, 5.55, 2.85], [3.3, 3.41, 0.46], [5.69, 10.39, 6.75], [0.17, 5.36, 5.51], [7.94, 10.01, 6.74], [8.47, 6.38, 5.25], [9.27, 3.5, 5.75], [6.3, 6.0, 6.12], [10.23, 2.85, 9.78], [8.0, 8.19, 0.68], [1.92, 2.16, 9.23], [1.82, 0.94, 5.83], [10.24, 6.48, 8.07], [5.97, 7.4, 10.18], [5.29, 10.3, 3.23], [2.11, 3.14, 2.76], [7.6, 5.92, 1.26], [4.87, 2.3, 6.5], [0.05, 7.67, 6.11], [3.88, 7.79, 0.68], [0.99, 4.15, 0.86], [8.07, 2.09, 0.09], [2.47, 3.08, 7.01], [5.68, 8.14, 7.46], [8.51, 4.99, 3.38], [3.35, 2.57, 4.7], [0.31, 4.17, 7.66], [3.55, 8.77, 3.85], [8.25, 6.86, 9.37], [2.18, 4.63, 9.12], [3.95, 1.05, 10.27], [9.62, 1.02, 5.3], [4.13, 2.97, 8.75], [4.67, 9.46, 8.99], [10.52, 4.02, 3.25], [3.56, 0.8, 7.82], [2.95, 5.67, 0.9], [5.66, 2.72, 0.35], [1.98, 7.07, 4.68], [3.87, 6.62, 3.15], [9.72, 8.61, 2.27], [1.27, 6.61, 10.2], [10.36, 9.86, 6.64], [6.31, 3.88, 7.38], [8.69, 10.37, 0.5], [0.01, 1.89, 7.3], [7.47, 1.94, 6.26], [4.16, 0.42, 5.16], [3.36, 9.86, 1.76], [4.87, 4.35, 5.12], [8.56, 3.02, 8.16], [8.88, 0.69, 8.54], [8.84, 8.9, 4.74], [0.73, 10.22, 1.64], [8.45, 2.52, 3.66], [1.25, 8.16, 8.28], [5.88, 2.21, 4.25], [7.43, 9.49, 2.62], [9.51, 8.94, 8.65], [2.56, 4.8, 4.96], [7.17, 4.07, 5.07], [4.19, 4.27, 2.89], [0.17, 0.56, 10.0], [6.16, 5.83, 3.63], [8.39, 5.19, 7.36], [1.32, 0.11, 8.07], [9.78, 5.12, 9.88], [1.69, 7.81, 1.94], [5.31, 5.52, 1.28], [2.59, 0.66, 3.41]], "Ta": [[2.39, 9.52, 10.04], [5.79, 9.97, 0.65], [3.63, 6.99, 8.77], [7.21, 4.38, 9.86], [4.41, 1.82, 2.2]], "Zr": [[0.88, 9.43, 4.18], [6.28, 1.36, 8.74], [3.01, 8.98, 6.57], [6.1, 8.39, 4.87]]}}, "density": {"method": "The volume that VASP's r²SCAN gave after the learned potential's quench.", "known_error": "Against 31 measured amorphous metals it was 3% high on average, and its root-mean-square error in a change was 9%.", "g_per_cm3": 9.44}}